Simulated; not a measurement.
{"formula": "C22H14N8O14", "space_group": "P-1", "property": "relaxed structure and formation energy", "method": {"name": "r²SCAN+rVV10", "program": "dft", "known_error": "On molecular and organic crystals with hydrogen in our tests, none with a Hubbard U, it put 14 formation energies 0.1 eV per atom below their measured enthalpies, and made volumes 5% too small, on average. Its competing phases and elements may have used any of our builds. Put on one zero, their energies agreed within 0.13 meV per atom in nine of ten, but about one magnetic run in fifty ended in another state."}, "notes": ["The hull is built from a list of measured and predicted phases of these elements, in the same method. Most of those were relaxed by a learned potential and then loosely by DFT, which in a few left the potential's cell as it was.", "The formation energy leaves out zero-point energy, which matters with so much hydrogen, and in our tests those of compounds rich in N–H bonds lay 0.06 to 0.19 eV per atom below their measured enthalpies.", "The cohesive energy is relative to free atoms, and not to free molecules.", "An organic compound can lie far above the hull and still keep, since its bonds change only over high barriers.", "The groups are judged by their atoms' distances, and leave out bonds to metals.", "A label such as C1 counts that element's sites, in the structure's order.", "The formation energy is relative to graphite, H₂ molecules, O₂ molecules and N₂ molecules.", "Our list of phases has no other structure of this formula, so none was compared.", "In a crystal of molecules, the gap in r²SCAN+rVV10 was typically 35 to 45% narrower than by G₀W₀ in our tests."], "values": {"formation_energy_eV_per_atom": -0.142, "energy_above_hull_meV_per_atom": 533, "cohesive_energy_eV_per_atom": 4.98, "band_gap_eV": 2.12, "gap_is_direct": false, "least_direct_gap_eV": 2.18, "density_g_per_cm3": 1.82, "volume_Å3_per_atom": 9.68, "magnetic_order": "none", "covalent_groups_of_non_metals_per_formula_unit": {"C6H2N3O7": 2, "C10H10N2": 1}, "dimensions_of_bonding": 0, "is_polar": false, "nearest_neighbours_Å": {"H–N": 1.04, "C–H": 1.08, "O–N": 1.23, "C–O": 1.24, "C–C": 1.37}, "neighbours": {"C1, C3 and C9": "2 C at 1.37 to 1.45 Å and 1 N at 1.44 Å", "C2, C5, C8 and C10": "1 H at 1.08 Å and 2 C at 1.37 to 1.40 Å (C–C–C 118 to 120°)", "C4": "3 C (2 at 1.40 and 1 at 1.48 Å)", "C6": "1 O at 1.24 Å and 2 C at 1.45 Å", "C7 and C11": "1 H at 1.08 Å, 1 N at 1.34 Å and 1 C at 1.38 Å (N–C–C 120°)", "H1, H2, H3, H4, H5 and H6": "1 C at 1.08 Å", "H7": "1 N at 1.04 Å, facing 1 O at 1.71 Å (N–H···O 148°)", "O1, O2, O4, O5, O6 and O7": "1 N at 1.23 to 1.24 Å", "O3": "1 C at 1.24 Å", "N1, N2 and N4": "2 O at 1.23 to 1.24 Å (122 to 124° apart) and 1 C at 1.44 Å", "N3": "1 H at 1.04 Å and 2 C at 1.34 Å (C–N–C 122°)"}, "lowest_mixture_of_other_formulas": [{"formula": "C3H3O3N3", "space_group": "C2/c", "share_of_atoms": 0.448, "formation_energy_eV_per_atom": -0.711, "structure_is_from": "the Materials Project"}, {"formula": "NH4HCO3", "space_group": "Pccn", "share_of_atoms": 0.259, "formation_energy_eV_per_atom": -0.965, "structure_is_from": "the Materials Project"}, {"formula": "C", "share_of_atoms": 0.215}, {"formula": "CO2", "space_group": "Pa-3", "share_of_atoms": 0.078, "formation_energy_eV_per_atom": -1.384, "structure_is_from": "the Materials Project"}], "energy_above_that_mixture_meV_per_atom": 533}, "structure": {"cell": {"a": 5.247, "b": 10.424, "c": 10.828, "alpha": 107.23, "beta": 92.96, "gamma": 95.33}, "sites": [["C", "2i", -0.0023, 0.2161, 0.0011], ["C", "2i", 0.0133, 0.1671, 0.4641], ["C", "2i", 0.0531, 0.5666, 0.8575], ["C", "2i", 0.082, 0.0652, 0.5152], ["C", "2i", 0.1378, 0.6711, 0.967], ["C", "2i", 0.1544, 0.4301, 0.2356], ["C", "2i", 0.1677, 0.2883, 0.4941], ["C", "2i", 0.2097, 0.2072, 0.0785], ["C", "2i", 0.2856, 0.3098, 0.192], ["C", "2i", 0.3095, 0.0912, 0.5965], ["C", "2i", 0.4607, 0.2127, 0.6204], ["H", "2i", 0.1224, 0.3722, 0.4604], ["H", "2i", 0.1573, 0.8449, 0.6005], ["H", "2i", 0.2988, 0.6633, 0.0302], ["H", "2i", 0.3171, 0.121, 0.0499], ["H", "2i", 0.3722, 0.0203, 0.6437], ["H", "2i", 0.3616, 0.7603, 0.318], ["H", "2i", 0.5102, 0.3962, 0.5907], ["O", "2i", 0.0463, 0.3364, 0.7828], ["O", "2i", 0.0622, 0.0192, 0.8471], ["O", "2i", 0.1982, 0.5176, 0.3432], ["O", "2i", 0.2826, 0.8879, 0.1776], ["O", "2i", 0.381, 0.6072, 0.6478], ["O", "2i", 0.4079, 0.4547, 0.8687], ["O", "2i", 0.425, 0.8206, 0.7541], ["N", "2i", 0.0788, 0.8911, 0.1175], ["N", "2i", 0.1781, 0.4449, 0.8338], ["N", "2i", 0.3881, 0.3064, 0.5682], ["N", "2i", 0.4946, 0.7068, 0.7319]], "relaxed_in": "r²SCAN+rVV10", "before_relaxation": {"source": "a measured one from the Crystallography Open Database", "space_group": "P-1", "cell": {"a": 5.369, "b": 10.456, "c": 11.357, "alpha": 107.55, "beta": 96.25, "gamma": 94.58}, "sites": [["C", "2i", 0.0122, 0.218, 0.0023], ["C", "2i", 0.0188, 0.1658, 0.4653], ["C", "2i", 0.0411, 0.5709, 0.8577], ["C", "2i", 0.0824, 0.0648, 0.5156], ["C", "2i", 0.1204, 0.6712, 0.9668], ["C", "2i", 0.1634, 0.4258, 0.235], ["C", "2i", 0.1712, 0.2854, 0.4966], ["C", "2i", 0.2186, 0.2082, 0.081], ["C", "2i", 0.2904, 0.3072, 0.1919], ["C", "2i", 0.3072, 0.0914, 0.5973], ["C", "2i", 0.4564, 0.2118, 0.6234], ["H", "2i", 0.1238, 0.3536, 0.465], ["H", "2i", 0.129, 0.8483, 0.5902], ["H", "2i", 0.261, 0.6654, 0.0197], ["H", "2i", 0.3085, 0.1342, 0.0584], ["H", "2i", 0.356, 0.0274, 0.6341], ["H", "2i", 0.3928, 0.7714, 0.3227], ["H", "2i", 0.4854, 0.3789, 0.5889], ["O", "2i", 0.046, 0.3403, 0.7806], ["O", "2i", 0.0758, 0.0256, 0.8508], ["O", "2i", 0.2125, 0.5117, 0.3407], ["O", "2i", 0.2652, 0.8854, 0.1759], ["O", "2i", 0.3722, 0.614, 0.6487], ["O", "2i", 0.3976, 0.4638, 0.8681], ["O", "2i", 0.4322, 0.8239, 0.7486], ["N", "2i", 0.0637, 0.888, 0.1153], ["N", "2i", 0.1708, 0.4503, 0.833], ["N", "2i", 0.3878, 0.3046, 0.5725], ["N", "2i", 0.491, 0.7106, 0.7293]]}}, "measured": ["Measured at an unlisted temperature: a = 5.369 Å, b = 10.456 Å, c = 11.357 Å, α = 107.55°, β = 96.25° and γ = 94.58° (Acta Crystallographica E, 2005; COD 2205475). The relaxed volume is 6.5% smaller. In the measured cell, the relaxed fractional coordinates put every atom but H within 0.12 Å of its measured place, and every H within 0.23 Å. A measured place of H is often rough, above all where it was found with X-rays, which hardly see H and put it too near the atom that it is bonded to."], "notes_on_the_results": {"notes": ["DFT reaches this structure both by itself and after a learned potential has taken the relaxation's first steps. No distortion of lower symmetry was looked for, except any that an order of spins or orbitals brings, so the crystal may be unstable against one.", "Its volume ends 6% smaller than in the measured structure from which it began. The calculation leaves out thermal and zero-point expansion.", "The strongest bonds, judged by their lengths, form separate C₁₀H₁₀N₂ and C₆H₂O₇N₃ groups, and the shortest contact between those is H–O at 1.71 Å. Between atoms other than H it is O–N at 2.65 Å.", "No moments survive from a start with parallel spins.", "The band gap is indirect, from the zone-boundary point k = (0.5, −0.5, 0) to the zone-boundary point k = (0.5, 0, −0.5). The least direct gap lies at a point near k = (0.4, 0.28, 0.34). Here k is in the reciprocal axes of the conventional cell."]}, "run_times": {"relaxation_and_ground_state": ["The learned potential PET-MAD, first guess at the structure, which DFT may not use (58 atoms): 51 s on 4 vCPUs (AMD EPYC).", "r²SCAN+rVV10 single point, 2 runs (58 atoms, 16 k-points, spin-polarised): 26 to 32 s each on 16 vCPUs (Intel Xeon).", "r²SCAN+rVV10 relaxation, 5 runs (58 atoms): from 16 s (20 k-points, 2 steps) to 52 s (72 k-points, 2 steps) on 16 vCPUs (Intel Xeon), summing to 2.8 min.", "r²SCAN+rVV10 single point with band energies, 3 runs (58 atoms, 20 k-points): from 15 s (bands at 30 k-points) to 39 s (bands at 82 k-points) on 16 vCPUs (Intel Xeon), summing to 85 s.", "Together these used 86 vCPU-minutes."]}}